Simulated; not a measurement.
{"formula": "BiSb2Te4", "space_group": "R-3m", "property": "Bader charges", "method": {"name": "r²SCAN+rVV10, with Bader's analysis of the density", "program": "our DFT code", "known_error": "In our tests on over 100 crystals, our DFT code's and VASP's mean charges of an element differed by 0.01 e in the median, and by about 0.3 e at most, in perchlorates, where our DFT code's match a calculation with all the electrons."}, "notes": ["Sites are numbered by element in the order of the structure's list, and are given only where an element's atoms differ by 0.05 e or more.", "A Bader charge is not an oxidation state: in a salt it's usually smaller, and in an alloy it also counts how the atoms share the space.", "Our own script averages the atoms' charges, and gives any maximum of the density on a bond between two like atoms of a non-metal or metalloid to those atoms.", "Electrons between the atoms, as in an electride, count as an atom's unless the density has a maximum there.", "The values leave out spin–orbit coupling."], "values": {"mean_charges_e": {"Bi": 0.62, "Sb": 0.49, "Te": -0.4}, "charges_of_unlike_sites_e": {"Te1": -0.3, "Te2": -0.5}, "mean_basin_volumes_Å3": {"Bi": 28.3, "Sb": 27.8, "Te": 36.4}}, "structure": {"cell": {"a": 4.507, "c": 39.151}, "sites": [["Bi", "3a", 0, 0, 0], ["Sb", "6c", 0, 0, 0.4283], ["Te", "6c", 0, 0, 0.134], ["Te", "6c", 0, 0, 0.2875]], "relaxed_in": "r²SCAN+rVV10", "starting_structure": "a calculated one from the Alexandria database"}, "ground_state": {"method": "r²SCAN+rVV10", "program": "our DFT code", "energy_above_hull_meV_per_atom": 78, "magnetic_order": "none"}, "run_times": {"this_property": ["Our DFT code, r²SCAN+rVV10 single point with Bader charges (7 atoms, 432 k-points): 29 s on 4 vCPUs (AMD EPYC)."]}}